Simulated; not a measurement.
{"formula": "LaGaSn", "space_group": "P3m1", "property": "orbital make-up of the electronic states", "method": {"name": "r²SCAN, with Löwdin's projections of the states", "program": "our DFT code", "known_error": "In our tests on 61 crystals, our DFT code and VASP agreed within 0.05 eV on a centre and 1 point on a share nine times in ten, but another choice of orbitals often changes a share by 10 to 60% of itself, and typically moves a centre by 0.1 eV, or by 0.3 for an early metal's d and 0.7 for a metal's p."}, "notes": ["Our DFT code projects the states on free atoms' orbitals, made orthogonal by Löwdin's method, and our own script averages over energy, so counts and shares are approximate.", "A shell's centre is the mean energy of the middle 80% of its filled states, over all its element's atoms, and its marks are the means around their 10% and 90% points. Its count includes its share of the bonds, so a formally empty shell has one too.", "Energies are from the Fermi level, and states are counted down to −12 eV, or −17 for La 5d, Ga 4s, Ga 4p, Sn 5s and Sn 5p. A shell may have gaps between its marks, so its centre is a mean and needn't be a level. Weight in a distant band can pull a mark far out, and the centre too.", "Densities of states are of both spins, and are converged to about 5%, except beside narrow peaks and in dips. Those at the Fermi level are averaged over about 0.1 eV, so beside a steep edge they take in its tail.", "The rest of the states lies in shells that aren't named, such as most elements' outer s, or in no orbital, as between the atoms. Most metals' empty p shells aren't projected on, so their neighbours' counts and shares take in part of that weight.", "The d shell of La is wide enough to take in part of the neighbours' states, so its weight in the filled states and at the Fermi level can be too high.", "The f shell of La is empty in the free atom, so its count is mixed in from other states, and its weight in the filled states and at the Fermi level depends much on the projection.", "These states are calculated without spin–orbit coupling, which would split Sn 5p."], "structure": {"cell": {"a": 4.462, "c": 4.718}, "sites": [["La", "1a", 0, 0, 0], ["Ga", "1b", "1/3", "2/3", 0.362], ["Sn", "1c", "2/3", "1/3", 0.551]], "relaxed_in": "r²SCAN", "starting_structure": "a calculated one from the Alexandria database"}, "values": {"filled_shells": {"La 5d": {"electrons_per_atom": 2.2, "centre_eV": -2.39, "lower_mark_eV": -7.1, "upper_mark_eV": -0.8}, "La 4f": {"electrons_per_atom": 0.2, "centre_eV": -1.68, "lower_mark_eV": -4.8, "upper_mark_eV": -0.5}, "Ga 4s": {"electrons_per_atom": 1.1, "centre_eV": -6.77, "lower_mark_eV": -9.4, "upper_mark_eV": -3.2}, "Ga 4p": {"electrons_per_atom": 2.1, "centre_eV": -3.08, "lower_mark_eV": -7.9, "upper_mark_eV": -1.3}, "Sn 5s": {"electrons_per_atom": 1.2, "centre_eV": -7.95, "lower_mark_eV": -9.6, "upper_mark_eV": -4.4}, "Sn 5p": {"electrons_per_atom": 2.7, "centre_eV": -2.87, "lower_mark_eV": -6.5, "upper_mark_eV": -1.2}}, "states_at_the_fermi_level_per_eV_per_atom": 0.038, "mean_states_per_eV_per_atom_in_ranges_from_the_fermi_level": {"−1.5 to 0 eV": 0.33, "−0.3 to 0 eV": 0.066, "0 to 0.3 eV": 0.09, "0 to 1.5 eV": 0.87}, "shares_at_the_fermi_level_percent": {"La 5d": 47, "Sn 5p": 21, "Ga 4p": 13, "La 4f": 10, "Ga 4s": 5, "Sn 5s": 2, "the rest": 2}, "states_at_the_fermi_level_per_eV_per_atom_of_its_element": {"La 5d": 0.053, "La 4f": 0.011, "Ga 4s": 0.006, "Ga 4p": 0.014, "Sn 5s": 0.002, "Sn 5p": 0.024}}, "ground_state": {"method": "r²SCAN", "program": "our DFT code", "energy_above_hull_meV_per_atom": 0, "magnetic_order": "none"}, "notes_on_the_results": {"notes": ["Within 1.5 eV of the Fermi level the density of states, per eV and atom and averaged over about 0.1 eV, is highest (2.52) at the upper end of that range. Within 1.5 eV of the Fermi level it is lowest (0.025) at +0.05 eV."]}, "run_times": {"this_property": ["Our DFT code, r²SCAN single point with density of states (3 atoms, 648 k-points, 4,046-point k-mesh for the density of states): 36 s on 4 vCPUs (AMD EPYC)."]}}